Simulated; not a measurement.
{"formula": "C6H6CaCl2N2O", "space_group": "Pc", "property": "infrared spectrum", "method": {"name": "r²SCAN+rVV10, from the harmonic vibrations at Γ and the Born charges, with the response to a field in r²SCAN", "program": "dft", "known_error": "In our tests of r²SCAN on 200 measured infrared and Raman lines of 41 crystals, half of the frequencies were within 1.6% and nine in ten within 7%, soft ones worst, but no intensity was compared with a measurement."}, "notes": ["By symmetry, the optical modes are 52A′ + 53A″, seen in both Raman and infrared spectra.", "Only a few kinds of bond are examined in naming a mode's motion, so it may also stretch others.", "The lines are at their harmonic, transverse frequencies. Stability away from Γ wasn't calculated. Intensities are areas, averaged over directions and for a mole of the formula as it's written. A relative one has the largest as 100. Brackets give the direction of the field that is absorbed. Only the main shares of the kinetic energy are given.", "Harmonic stretches of bonds to H lie several per cent above the real ones.", "The remaining notes are on the crystal's structure and ground state.", "The gap in r²SCAN+rVV10 is typically 20 to 30% too narrow, by our tests."], "caution": "Some of these results are doubtful; see the notes after them.", "values": {"infrared_active_lines": 105, "strongest_line_cm-1": 3509, "its_intensity_km_per_mol": 847, "total_intensity_km_per_mol": 5034, "highest_polar_longitudinal_frequency_cm-1": 3519, "lines": [{"frequency_cm-1": 28, "symmetry": "A″ (∥ b)", "relative_intensity": 0, "raman_active": true, "kinetic_energy": "Cl 43%, Ca 26%"}, {"frequency_cm-1": 40, "symmetry": "A′ (⊥ b)", "relative_intensity": 0, "raman_active": true, "kinetic_energy": "Cl 42%, Ca 18%, C 17%"}, {"frequency_cm-1": 50, "symmetry": "A″ (∥ b)", "relative_intensity": 0, "raman_active": true, "kinetic_energy": "C 48%, N 23%, Cl 16%", "motion": "shifts C₆H₆ON₂ groups"}, {"frequency_cm-1": 69, "symmetry": "A′ (⊥ b)", "relative_intensity": 0, "raman_active": true, "kinetic_energy": "Cl 36%, C 32%"}, {"frequency_cm-1": 72, "symmetry": "A″ (∥ b)", "relative_intensity": 0, "raman_active": true, "kinetic_energy": "Cl 60%, Ca 19%"}, {"frequency_cm-1": 73, "symmetry": "A″ (∥ b)", "relative_intensity": 0, "raman_active": true, "kinetic_energy": "C 55%", "motion": "turns C₆H₆ON₂ groups"}, {"frequency_cm-1": 80, "symmetry": "A′ (⊥ b)", "relative_intensity": 0, "raman_active": true, "kinetic_energy": "C 33%, O 26%, Cl 19%"}, {"frequency_cm-1": 85, "symmetry": "A″ (∥ b)", "relative_intensity": 0, "raman_active": true, "kinetic_energy": "Cl 34%, C 32%"}, {"frequency_cm-1": 89, "symmetry": "A′ (⊥ b)", "relative_intensity": 0, "raman_active": true, "kinetic_energy": "Cl 43%, C 36%"}, {"frequency_cm-1": 96, "symmetry": "A″ (∥ b)", "relative_intensity": 0, "raman_active": true, "kinetic_energy": "N 36%, C 25%", "motion": "turns C₆H₆ON₂ groups"}, {"frequency_cm-1": 100, "symmetry": "A′ (⊥ b)", "relative_intensity": 0, "raman_active": true, "kinetic_energy": "N 49%, C 28%", "motion": "turns C₆H₆ON₂ groups"}, {"frequency_cm-1": 106, "symmetry": "A′ (⊥ b)", "relative_intensity": 0, "raman_active": true, "kinetic_energy": "C 41%, N 27%"}, {"frequency_cm-1": 117, "symmetry": "A″ (∥ b)", "relative_intensity": 1, "raman_active": true, "kinetic_energy": "Cl 43%, C 30%"}, {"frequency_cm-1": 120, "symmetry": "A″ (∥ b)", "relative_intensity": 0, "raman_active": true, "kinetic_energy": "O 28%, N 28%, C 26%", "motion": "bends C₆H₆ON₂ groups"}, {"frequency_cm-1": 128, "symmetry": "A′ (⊥ b)", "relative_intensity": 3, "raman_active": true, "kinetic_energy": "Cl 64%"}, {"frequency_cm-1": 129, "symmetry": "A′ (⊥ b)", "relative_intensity": 0, "raman_active": true, "kinetic_energy": "C 36%, N 25%, O 23%"}, {"frequency_cm-1": 131, "symmetry": "A″ (∥ b)", "relative_intensity": 0, "raman_active": true, "kinetic_energy": "Cl 33%, O 22%, C 21%"}, {"frequency_cm-1": 137, "symmetry": "A″ (∥ b)", "relative_intensity": 2, "raman_active": true, "kinetic_energy": "Cl 39%, C 31%"}, {"frequency_cm-1": 138, "symmetry": "A′ (⊥ b)", "relative_intensity": 0, "raman_active": true, "kinetic_energy": "Cl 42%, C 18%, O 17%"}, {"frequency_cm-1": 160, "symmetry": "A′ (⊥ b)", "relative_intensity": 0, "raman_active": true, "kinetic_energy": "Cl 90%"}, {"frequency_cm-1": 160, "symmetry": "A″ (∥ b)", "relative_intensity": 0, "raman_active": true, "kinetic_energy": "Cl 90%"}, {"frequency_cm-1": 184, "symmetry": "A′ (⊥ b)", "relative_intensity": 0, "raman_active": true, "kinetic_energy": "C 58%", "motion": "bends C₆H₆ON₂ groups"}, {"frequency_cm-1": 191, "symmetry": "A″ (∥ b)", "relative_intensity": 0, "raman_active": true, "kinetic_energy": "C 53%", "motion": "bends C₆H₆ON₂ groups"}, {"frequency_cm-1": 202, "symmetry": "A″ (∥ b)", "relative_intensity": 1, "raman_active": true, "kinetic_energy": "Cl 83%"}, {"frequency_cm-1": 203, "symmetry": "A′ (⊥ b)", "relative_intensity": 0, "raman_active": true, "kinetic_energy": "Cl 84%"}, {"frequency_cm-1": 227, "symmetry": "A″ (∥ b)", "relative_intensity": 0, "raman_active": true, "kinetic_energy": "Ca 54%, Cl 39%"}, {"frequency_cm-1": 227, "symmetry": "A′ (⊥ b)", "relative_intensity": 26, "raman_active": true, "kinetic_energy": "Ca 59%, Cl 40%"}, {"frequency_cm-1": 232, "symmetry": "A″ (∥ b)", "relative_intensity": 1, "raman_active": true, "kinetic_energy": "Ca 51%"}, {"frequency_cm-1": 233, "symmetry": "A′ (⊥ b)", "relative_intensity": 7, "raman_active": true, "kinetic_energy": "Ca 66%"}, {"frequency_cm-1": 270, "symmetry": "A″ (∥ b)", "relative_intensity": 23, "raman_active": true, "kinetic_energy": "Ca 59%, Cl 19%"}, {"frequency_cm-1": 271, "symmetry": "A′ (⊥ b)", "relative_intensity": 12, "raman_active": true, "kinetic_energy": "Ca 42%, Cl 19%"}, {"frequency_cm-1": 275, "symmetry": "A′ (⊥ b)", "relative_intensity": 0, "raman_active": true, "kinetic_energy": "Ca 37%, C 28%"}, {"frequency_cm-1": 301, "symmetry": "A″ (∥ b)", "relative_intensity": 0, "raman_active": true, "kinetic_energy": "Ca 37%, C 23%"}, {"frequency_cm-1": 392, "symmetry": "A′ (⊥ b)", "relative_intensity": 0, "raman_active": true, "kinetic_energy": "C 63%, H 28%", "motion": "bends C₆H₆ON₂ groups"}, {"frequency_cm-1": 393, "symmetry": "A″ (∥ b)", "relative_intensity": 0, "raman_active": true, "kinetic_energy": "C 63%, H 28%", "motion": "bends C₆H₆ON₂ groups"}, {"frequency_cm-1": 408, "symmetry": "A″ (∥ b)", "relative_intensity": 0, "raman_active": true, "kinetic_energy": "N 35%, C 34%, O 17%", "motion": "bends C₆H₆ON₂ groups"}, {"frequency_cm-1": 408, "symmetry": "A′ (⊥ b)", "relative_intensity": 0, "raman_active": true, "kinetic_energy": "N 37%, C 33%, O 17%", "motion": "bends C₆H₆ON₂ groups"}, {"frequency_cm-1": 427, "symmetry": "A′ (⊥ b)", "relative_intensity": 1, "raman_active": true, "kinetic_energy": "C 48%, N 26%, H 15%", "motion": "bends C₆H₆ON₂ groups"}, {"frequency_cm-1": 428, "symmetry": "A″ (∥ b)", "relative_intensity": 0, "raman_active": true, "kinetic_energy": "C 49%, N 25%, H 15%", "motion": "bends C₆H₆ON₂ groups"}, {"frequency_cm-1": 540, "symmetry": "A″ (∥ b)", "relative_intensity": 6, "raman_active": true, "kinetic_energy": "C 39%, O 31%, H 15%", "motion": "bends C₆H₆ON₂ groups"}, {"frequency_cm-1": 540, "symmetry": "A′ (⊥ b)", "relative_intensity": 5, "raman_active": true, "kinetic_energy": "C 40%, O 31%", "motion": "bends C₆H₆ON₂ groups"}, {"frequency_cm-1": 586, "symmetry": "A′ (⊥ b)", "relative_intensity": 33, "raman_active": true, "kinetic_energy": "H 84%", "motion": "bends C₆H₆ON₂ groups"}, {"frequency_cm-1": 595, "symmetry": "A″ (∥ b)", "relative_intensity": 5, "raman_active": true, "kinetic_energy": "H 82%", "motion": "bends C₆H₆ON₂ groups"}, {"frequency_cm-1": 637, "symmetry": "A′ (⊥ b)", "relative_intensity": 0, "raman_active": true, "kinetic_energy": "C 45%, N 24%, O 16%", "motion": "bends C₆H₆ON₂ groups"}, {"frequency_cm-1": 638, "symmetry": "A″ (∥ b)", "relative_intensity": 0, "raman_active": true, "kinetic_energy": "C 45%, N 24%, O 17%", "motion": "bends C₆H₆ON₂ groups"}, {"frequency_cm-1": 655, "symmetry": "A′ (⊥ b)", "relative_intensity": 4, "raman_active": true, "kinetic_energy": "C 65%, N 21%", "motion": "bends C₆H₆ON₂ groups"}, {"frequency_cm-1": 655, "symmetry": "A″ (∥ b)", "relative_intensity": 0, "raman_active": true, "kinetic_energy": "C 64%, N 21%", "motion": "bends C₆H₆ON₂ groups"}, {"frequency_cm-1": 701, "symmetry": "A″ (∥ b)", "relative_intensity": 0, "raman_active": true, "kinetic_energy": "H 56%, C 36%", "motion": "bends C₆H₆ON₂ groups"}, {"frequency_cm-1": 703, "symmetry": "A′ (⊥ b)", "relative_intensity": 2, "raman_active": true, "kinetic_energy": "H 51%, C 38%", "motion": "bends C₆H₆ON₂ groups"}, {"frequency_cm-1": 722, "symmetry": "A″ (∥ b)", "relative_intensity": 0, "raman_active": true, "kinetic_energy": "H 53%, C 36%", "motion": "bends C₆H₆ON₂ groups"}, {"frequency_cm-1": 723, "symmetry": "A′ (⊥ b)", "relative_intensity": 7, "raman_active": true, "kinetic_energy": "H 58%, C 33%", "motion": "bends C₆H₆ON₂ groups"}, {"frequency_cm-1": 768, "symmetry": "A′ (⊥ b)", "relative_intensity": 5, "raman_active": true, "kinetic_energy": "H 53%, C 37%", "motion": "bends C₆H₆ON₂ groups"}, {"frequency_cm-1": 771, "symmetry": "A″ (∥ b)", "relative_intensity": 0, "raman_active": true, "kinetic_energy": "H 52%, C 37%", "motion": "bends C₆H₆ON₂ groups"}, {"frequency_cm-1": 806, "symmetry": "A′ (⊥ b)", "relative_intensity": 2, "raman_active": true, "kinetic_energy": "C 56%, N 25%"}, {"frequency_cm-1": 807, "symmetry": "A″ (∥ b)", "relative_intensity": 1, "raman_active": true, "kinetic_energy": "C 56%, N 25%"}, {"frequency_cm-1": 842, "symmetry": "A′ (⊥ b)", "relative_intensity": 2, "raman_active": true, "kinetic_energy": "H 48%, C 47%", "motion": "bends C₆H₆ON₂ groups"}, {"frequency_cm-1": 843, "symmetry": "A″ (∥ b)", "relative_intensity": 0, "raman_active": true, "kinetic_energy": "H 49%, C 47%", "motion": "bends C₆H₆ON₂ groups"}, {"frequency_cm-1": 961, "symmetry": "A′ (⊥ b)", "relative_intensity": 0, "raman_active": true, "kinetic_energy": "H 70%, C 29%", "motion": "bends C₆H₆ON₂ groups"}, {"frequency_cm-1": 961, "symmetry": "A″ (∥ b)", "relative_intensity": 0, "raman_active": true, "kinetic_energy": "H 70%, C 29%", "motion": "bends C₆H₆ON₂ groups"}, {"frequency_cm-1": 984, "symmetry": "A″ (∥ b)", "relative_intensity": 0, "raman_active": true, "kinetic_energy": "H 68%, C 32%", "motion": "bends C₆H₆ON₂ groups"}, {"frequency_cm-1": 985, "symmetry": "A′ (⊥ b)", "relative_intensity": 0, "raman_active": true, "kinetic_energy": "H 68%, C 32%", "motion": "bends C₆H₆ON₂ groups"}, {"frequency_cm-1": 1017, "symmetry": "A′ (⊥ b)", "relative_intensity": 0, "raman_active": true, "kinetic_energy": "H 70%, C 30%", "motion": "bends C₆H₆ON₂ groups"}, {"frequency_cm-1": 1017, "symmetry": "A″ (∥ b)", "relative_intensity": 0, "raman_active": true, "kinetic_energy": "H 70%, C 30%", "motion": "bends C₆H₆ON₂ groups"}, {"frequency_cm-1": 1048, "symmetry": "A′ (⊥ b)", "relative_intensity": 2, "raman_active": true, "kinetic_energy": "C 76%", "motion": "bends C₆H₆ON₂ groups"}, {"frequency_cm-1": 1049, "symmetry": "A″ (∥ b)", "relative_intensity": 0, "raman_active": true, "kinetic_energy": "C 78%", "motion": "bends C₆H₆ON₂ groups"}, {"frequency_cm-1": 1067, "symmetry": "A″ (∥ b)", "relative_intensity": 2, "raman_active": true, "kinetic_energy": "C 50%, H 30%, N 20%"}, {"frequency_cm-1": 1068, "symmetry": "A′ (⊥ b)", "relative_intensity": 1, "raman_active": true, "kinetic_energy": "C 53%, H 28%, N 19%"}, {"frequency_cm-1": 1108, "symmetry": "A″ (∥ b)", "relative_intensity": 5, "raman_active": true, "kinetic_energy": "H 55%, N 22%, O 17%", "motion": "bends C₆H₆ON₂ groups"}, {"frequency_cm-1": 1109, "symmetry": "A′ (⊥ b)", "relative_intensity": 0, "raman_active": true, "kinetic_energy": "H 57%, N 22%, O 17%", "motion": "bends C₆H₆ON₂ groups"}, {"frequency_cm-1": 1160, "symmetry": "A′ (⊥ b)", "relative_intensity": 2, "raman_active": true, "kinetic_energy": "H 60%, C 33%", "motion": "bends C₆H₆ON₂ groups"}, {"frequency_cm-1": 1163, "symmetry": "A″ (∥ b)", "relative_intensity": 4, "raman_active": true, "kinetic_energy": "H 61%, C 31%", "motion": "bends C₆H₆ON₂ groups"}, {"frequency_cm-1": 1177, "symmetry": "A″ (∥ b)", "relative_intensity": 0, "raman_active": true, "kinetic_energy": "C 55%, H 32%"}, {"frequency_cm-1": 1177, "symmetry": "A′ (⊥ b)", "relative_intensity": 0, "raman_active": true, "kinetic_energy": "C 54%, H 32%"}, {"frequency_cm-1": 1229, "symmetry": "A″ (∥ b)", "relative_intensity": 2, "raman_active": true, "kinetic_energy": "H 75%, C 24%", "motion": "bends C₆H₆ON₂ groups"}, {"frequency_cm-1": 1230, "symmetry": "A′ (⊥ b)", "relative_intensity": 3, "raman_active": true, "kinetic_energy": "H 75%, C 24%", "motion": "bends C₆H₆ON₂ groups"}, {"frequency_cm-1": 1320, "symmetry": "A″ (∥ b)", "relative_intensity": 0, "raman_active": true, "kinetic_energy": "C 63%, N 30%", "motion": "stretches C–N antisymmetrically"}, {"frequency_cm-1": 1320, "symmetry": "A′ (⊥ b)", "relative_intensity": 0, "raman_active": true, "kinetic_energy": "C 62%, N 30%", "motion": "stretches C–N antisymmetrically"}, {"frequency_cm-1": 1364, "symmetry": "A″ (∥ b)", "relative_intensity": 0, "raman_active": true, "kinetic_energy": "H 75%, C 24%", "motion": "bends C₆H₆ON₂ groups"}, {"frequency_cm-1": 1364, "symmetry": "A′ (⊥ b)", "relative_intensity": 0, "raman_active": true, "kinetic_energy": "H 75%, C 24%", "motion": "bends C₆H₆ON₂ groups"}, {"frequency_cm-1": 1421, "symmetry": "A′ (⊥ b)", "relative_intensity": 43, "raman_active": true, "kinetic_energy": "C 54%, H 30%, N 15%"}, {"frequency_cm-1": 1430, "symmetry": "A″ (∥ b)", "relative_intensity": 0, "raman_active": true, "kinetic_energy": "C 52%, H 33%"}, {"frequency_cm-1": 1464, "symmetry": "A′ (⊥ b)", "relative_intensity": 15, "raman_active": true, "kinetic_energy": "C 57%, H 27%"}, {"frequency_cm-1": 1467, "symmetry": "A″ (∥ b)", "relative_intensity": 0, "raman_active": true, "kinetic_energy": "C 59%, H 26%"}, {"frequency_cm-1": 1506, "symmetry": "A″ (∥ b)", "relative_intensity": 0, "raman_active": true, "kinetic_energy": "C 54%, H 41%"}, {"frequency_cm-1": 1506, "symmetry": "A′ (⊥ b)", "relative_intensity": 0, "raman_active": true, "kinetic_energy": "C 54%, H 40%"}, {"frequency_cm-1": 1594, "symmetry": "A′ (⊥ b)", "relative_intensity": 18, "raman_active": true, "kinetic_energy": "C 51%, H 33%"}, {"frequency_cm-1": 1596, "symmetry": "A″ (∥ b)", "relative_intensity": 3, "raman_active": true, "kinetic_energy": "C 56%, H 28%"}, {"frequency_cm-1": 1617, "symmetry": "A′ (⊥ b)", "relative_intensity": 12, "raman_active": true, "kinetic_energy": "C 61%, H 30%"}, {"frequency_cm-1": 1622, "symmetry": "A″ (∥ b)", "relative_intensity": 2, "raman_active": true, "kinetic_energy": "C 53%, H 36%"}, {"frequency_cm-1": 1627, "symmetry": "A″ (∥ b)", "relative_intensity": 2, "raman_active": true, "kinetic_energy": "C 75%, H 17%"}, {"frequency_cm-1": 1628, "symmetry": "A′ (⊥ b)", "relative_intensity": 3, "raman_active": true, "kinetic_energy": "C 71%, H 21%"}, {"frequency_cm-1": 1685, "symmetry": "A″ (∥ b)", "relative_intensity": 93, "raman_active": true, "kinetic_energy": "C 50%, H 26%"}, {"frequency_cm-1": 1687, "symmetry": "A′ (⊥ b)", "relative_intensity": 11, "raman_active": true, "kinetic_energy": "C 50%, H 25%"}, {"frequency_cm-1": 3156, "symmetry": "A′ (⊥ b)", "relative_intensity": 0, "raman_active": true, "kinetic_energy": "H 92%", "motion": "stretches C–H"}, {"frequency_cm-1": 3156, "symmetry": "A″ (∥ b)", "relative_intensity": 0, "raman_active": true, "kinetic_energy": "H 92%", "motion": "stretches C–H"}, {"frequency_cm-1": 3178, "symmetry": "A″ (∥ b)", "relative_intensity": 0, "raman_active": true, "kinetic_energy": "H 92%", "motion": "stretches C–H"}, {"frequency_cm-1": 3178, "symmetry": "A′ (⊥ b)", "relative_intensity": 0, "raman_active": true, "kinetic_energy": "H 92%", "motion": "stretches C–H"}, {"frequency_cm-1": 3179, "symmetry": "A′ (⊥ b)", "relative_intensity": 0, "raman_active": true, "kinetic_energy": "H 92%", "motion": "stretches C–H"}, {"frequency_cm-1": 3179, "symmetry": "A″ (∥ b)", "relative_intensity": 0, "raman_active": true, "kinetic_energy": "H 92%", "motion": "stretches C–H"}, {"frequency_cm-1": 3199, "symmetry": "A′ (⊥ b)", "relative_intensity": 0, "raman_active": true, "kinetic_energy": "H 91%", "motion": "stretches C–H"}, {"frequency_cm-1": 3199, "symmetry": "A″ (∥ b)", "relative_intensity": 2, "raman_active": true, "kinetic_energy": "H 91%", "motion": "stretches C–H"}, {"frequency_cm-1": 3384, "symmetry": "A′ (⊥ b)", "relative_intensity": 87, "raman_active": true, "kinetic_energy": "H 96%", "motion": "stretches N–H symmetrically"}, {"frequency_cm-1": 3389, "symmetry": "A″ (∥ b)", "relative_intensity": 2, "raman_active": true, "kinetic_energy": "H 96%", "motion": "stretches N–H symmetrically"}, {"frequency_cm-1": 3508, "symmetry": "A′ (⊥ b)", "relative_intensity": 8, "raman_active": true, "kinetic_energy": "H 90%", "motion": "stretches N–H antisymmetrically"}, {"frequency_cm-1": 3509, "symmetry": "A″ (∥ b)", "relative_intensity": 100, "raman_active": true, "kinetic_energy": "H 90%", "motion": "stretches N–H antisymmetrically"}]}, "structure": {"cell": {"a": 3.883, "b": 8.152, "c": 14.905, "beta": 98.07}, "sites": [["Ca", "2a", 0.004, 0.073, -0.0036], ["C", "2a", -0.0424, 0.4516, 0.3148], ["C", "2a", 0.0192, 0.2203, 0.7849], ["C", "2a", 0.0512, 0.4973, 0.7328], ["C", "2a", 0.0762, 0.3296, 0.7166], ["C", "2a", 0.152, 0.2593, 0.6295], ["C", "2a", 0.9078, 0.4307, 0.8789], ["O", "2a", 0.0848, 0.1125, 0.6121], ["N", "2a", 0.2874, 0.3566, 0.5717], ["N", "2a", 0.9439, 0.2692, 0.8654], ["H", "2a", 0.0411, 0.0894, 0.7742], ["H", "2a", 0.0942, 0.4123, 0.1823], ["H", "2a", 0.3587, 0.4747, 0.5855], ["H", "2a", 0.3495, 0.304, 0.5141], ["H", "2a", 0.8371, 0.4655, 0.9442], ["H", "2a", 0.9245, 0.3229, 0.3291], ["Cl", "2a", 0.4656, 0.1037, 0.4114], ["Cl", "2a", 0.5446, 0.2603, 0.0727]], "relaxed_in": "r²SCAN+rVV10", "starting_structure": "a measured one from the Crystallography Open Database"}, "ground_state": {"method": "r²SCAN+rVV10", "program": "dft", "energy_above_hull_meV_per_atom": 167, "magnetic_order": "none"}, "notes_on_the_results": {"notes": ["The second strongest line, at 1685 cm⁻¹, is 93% as strong as the strongest, so a small error could make them change places.", "The Born charges, as means over directions and each element's atoms, are 2.39 for Ca, 0.29 for C, −1.43 for O, −0.93 for N, 0.26 for H and −1.19 for Cl. A line's dipole needn't follow from the mean Born charges, since their principal values run from −0.71 to 2.47 for C, from −2.68 to −0.54 for O, from −1.90 to −0.41 for N, from −0.01 to 0.95 for H and from −1.57 to −0.79 for Cl.", "The lowest vibration at Γ, at 28 cm⁻¹, is too near zero to tell whether the crystal would distort."]}, "run_times": {"this_property": ["r²SCAN+rVV10 finite-difference Γ-point phonons with their ground state (36 atoms, 20 k-points): 5.7 min on 16 vCPUs (AMD EPYC).", "r²SCAN DFPT permittivity and Born charges with their ground state (36 atoms, 20 k-points, further k-points of its own for the field's response): 24 s on 16 vCPUs (Intel Xeon).", "Together these used 97 vCPU-minutes."]}}